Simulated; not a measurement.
{"material": "P-6m2 WN(10-12) on Pmmn Cu₃Sn(001)", "family": "joints between two conductors", "design": {"substrate": "Cu3Sn", "film": "WN", "fit": 1}, "method": "One abrupt interface between two stoichiometric slabs in vacuum, at 0 K, with the film strained to the substrate. Indices are on the axes of each space group's standard setting. Each crystal was relaxed beforehand in r²SCAN+rVV10 in VASP. The learned potential PET-MAD ranked its faces and endings, and with D3 chose the arrangement, and but for magnetic metals and some other magnets set the film's thinning and inner displacements and each slab's far face, which DFT holds as they are. r²SCAN+rVV10 in our DFT code (PAW, 480 eV, dipole correction) relaxed up to 6 Å on each side of the interface, and the same atoms of each slab alone, for up to three pairs of endings. The values are those of the pair with the highest work of separation less the cost of its two cuts, which is the potential's less what the bare slabs gain in DFT.", "check_against_measurements": {"summary": "The works were compared with published values for 30 pairs. The 6 pairs of solid elements, whose values rest on estimated surface energies, were 0.27 J/m² off (root mean square), but the 24 of a metal on a carbide, nitride or boride, mostly measured as liquid drops and then raised by 28% (the median by which the solid metals' calculated surface energies exceed their liquids' measured surface tensions), were 1.3 J/m² too high on average, and their differences hardly beat predicting none (1.15 against 1.26 J/m²). The work functions of 41 faces, nearly all of elements, were 0.31 eV off, and 0.11 eV too low on average. Works between other compounds, and the distance, are unchecked. About a fifth of the library was added after this comparison: most of its magnets, ordered alloys and semimetals, every crystal of over 24 atoms, and those with Pr, Nd or a noble gas.", "properties": {"work of separation": {"bar": "missed, with an error in a change of 1.18 J/m², against a bar of 0.45 and 1.44 for predicting no change", "least_change_taken_as_resolved": "1.45 J/m²"}, "contact potential": {"bar": "missed, with an error in a change of 0.41 eV, against a bar of 0.30 and 0.82 for predicting no change", "least_change_taken_as_resolved": "0.45 eV"}}}, "warnings": ["Nothing tests how far the two crystals would react in time, or whether this interface could be grown. Other faces, endings or oxygen contents can give very different values."], "substrate": {"formula": "Cu3Sn", "space_group": "Pmmn", "lattice_lengths_A": [4.282, 5.459, 4.757], "face": "(001)", "cells_in_the_ending": 1, "outer_planes_before_relaxing": "CuSn, Cu₂ at 0.9 Å, Cu₂ at 2.4 Å", "on_the_relaxed_bare_face": "each element's outermost atom lies at a depth of 0.0 Å for Sn and 0.5 Å for Cu", "bare_work_function_eV": 4.64}, "film": {"formula": "WN", "space_group": "P-6m2", "lattice_lengths_A": [2.845, 2.845, 2.888], "face": "(10-12)", "cells_in_the_ending": 1, "outer_planes_before_relaxing": "W, N at 0.8 Å, W at 1.2 Å, N at 2.1 Å", "on_the_relaxed_bare_face": "each element's outermost atom lies at a depth of 0.0 Å for W and 0.7 Å for N", "note": "The lattice lengths are the unstrained crystal's, and the bare levels the strained film's.", "bare_work_function_eV": 4.45}, "fit": "3 cells of WN(10-12) on 2 of Cu₃Sn(001), with [10-1-1] along [010], in 46.8 Å² and 108 atoms; the film is strained by +0.3% and −4.4% in the plane and +2.6% along its normal", "values": {"work_of_separation_J_per_m2": 3.27, "shortest_distance_across_A": 2.47, "contact_potential_eV": -0.19}, "standard_errors": {}, "definitions": {"work_of_separation_J_per_m2": "The energy to part the interface into two relaxed slabs, with the film still strained.", "shortest_distance_across_A": "The shortest distance between an atom of the substrate and one of the film.", "contact_potential_eV": "The film's work function less the substrate's, on the bare faces that join."}, "search": ["the learned potential PET-MAD, with D3's dispersion, relaxed 32 placings, and has a work of separation of 3.40 J/m² for this one", "Cu₃Sn ends, before relaxing and in one cell of its face, in CuSn, Cu₂ at 0.9 Å, Cu₂ at 2.4 Å", "WN ends, before relaxing and in one cell of its face, in W, N at 0.8 Å, W at 1.2 Å, N at 2.1 Å"], "other_endings": [], "bonding": "shortest distance across 2.47 Å (W–Cu, the film's atom first); contacts within 1.17 times their covalent radii and 0.7 Å of both atoms' shortest: W–Cu 21.4 per nm² at 2.47–3.20 Å, W–Sn 12.8 per nm² at 2.82–3.35 Å", "structure": {"cell_A": [[0.0, 5.459, 0.0], [-8.564, 0.0, 0.0], [0.0, 0.0, 40.32]], "symbols": "Sn Cu Cu Cu Cu Cu Cu Sn Sn Cu Cu Cu Cu Cu Cu Sn Sn Cu Cu Cu Cu Cu Cu Sn Sn Cu Cu Cu Cu Cu Cu Sn Sn Cu Cu Cu Cu Cu Cu Sn Sn Cu Cu Cu Cu Cu Cu Sn N W N W N W N W N W N W N W N W N W N W N W N W N W N W N W N W N W N W N W N W N W N W N W N W N W N W N W N W N W N W", "substrate_atoms": 48, "positions_from_the_learned_potential_A": [[-2.14, 0.0, 6.96], [-2.14, 2.73, 7.36], [-4.28, 4.07, 7.88], [-4.28, 1.39, 7.88], [-2.14, 4.15, 9.41], [-2.14, 1.31, 9.41], [-4.28, 0.0, 10.03], [-4.28, 2.73, 10.26], [-2.14, 0.0, 11.76], [-2.14, 2.73, 11.95], [-4.28, 4.08, 12.64], [-4.28, 1.38, 12.64], [-2.14, 4.11, 14.13], [-2.14, 1.35, 14.13], [-4.25, 5.46, 14.8], [-4.24, 2.73, 14.95], [-2.14, 0.01, 16.58], [-2.14, 2.73, 16.88], [-4.26, 4.02, 17.28], [-4.27, 1.47, 17.28], [-2.13, 4.12, 19.13], [-2.13, 1.14, 19.14], [-4.52, 0.02, 19.21], [-4.3, 2.71, 19.82], [-6.42, 0.0, 6.96], [-6.42, 2.73, 7.36], [-0.0, 4.07, 7.88], [-8.56, 1.39, 7.88], [-6.42, 4.15, 9.41], [-6.42, 1.31, 9.41], [-0.0, 0.0, 10.03], [-8.56, 2.73, 10.26], [-6.42, 0.0, 11.76], [-6.42, 2.73, 11.95], [0.0, 4.08, 12.64], [0.0, 1.38, 12.64], [-6.42, 4.11, 14.13], [-6.42, 1.35, 14.13], [-0.03, 5.46, 14.8], [-0.04, 2.73, 14.95], [-6.42, 0.01, 16.49], [-6.42, 2.74, 16.54], [-0.02, 4.02, 17.28], [-0.01, 1.47, 17.29], [-6.42, 4.02, 18.7], [-6.41, 1.44, 18.75], [-8.31, 0.02, 19.21], [-8.53, 2.71, 19.82], [-6.43, 4.0, 33.36], [-5.0, 2.91, 32.62], [-5.0, 0.9, 32.16], [-3.57, 5.01, 31.52], [-6.42, 2.94, 30.97], [-5.0, 1.58, 30.16], [-5.0, 4.99, 29.82], [-3.57, 3.65, 28.93], [-6.43, 1.57, 28.52], [-5.0, 0.23, 27.65], [-5.0, 3.62, 27.23], [-3.57, 2.29, 26.4], [-6.42, 0.22, 25.97], [-4.99, 4.34, 25.12], [-5.0, 2.27, 24.74], [-3.58, 0.95, 23.87], [-6.42, 4.34, 23.47], [-5.0, 3.04, 22.55], [-5.01, 0.97, 22.28], [-3.47, 5.09, 21.39], [-0.72, 4.0, 33.36], [-7.85, 2.91, 32.62], [-7.85, 0.9, 32.16], [-6.43, 5.01, 31.52], [-0.71, 2.94, 30.97], [-7.85, 1.58, 30.16], [-7.85, 4.99, 29.82], [-6.43, 3.65, 28.93], [-0.72, 1.57, 28.52], [-7.85, 0.23, 27.65], [-7.85, 3.62, 27.23], [-6.42, 2.28, 26.39], [-0.71, 0.22, 25.96], [-7.85, 4.34, 25.11], [-7.84, 2.27, 24.74], [-6.42, 0.94, 23.84], [-0.71, 4.34, 23.48], [-7.83, 3.05, 22.55], [-7.82, 0.97, 22.28], [-6.41, 5.04, 21.27], [-3.57, 4.0, 33.36], [-2.14, 2.91, 32.62], [-2.14, 0.9, 32.16], [-0.72, 5.01, 31.52], [-3.57, 2.94, 30.97], [-2.14, 1.58, 30.16], [-2.15, 4.99, 29.82], [-0.72, 3.65, 28.93], [-3.57, 1.57, 28.52], [-2.14, 0.23, 27.65], [-2.14, 3.62, 27.23], [-0.71, 2.29, 26.4], [-3.57, 0.22, 25.96], [-2.14, 4.33, 25.1], [-2.14, 2.28, 24.75], [-0.7, 0.95, 23.87], [-3.57, 4.34, 23.48], [-2.13, 3.07, 22.49], [-2.13, 1.03, 22.3], [-0.79, 5.1, 21.39]], "relaxed_positions_A": [[-2.14, 0.0, 6.96], [-2.14, 2.73, 7.36], [-4.28, 4.07, 7.88], [-4.28, 1.39, 7.88], [-2.14, 4.15, 9.41], [-2.14, 1.31, 9.41], [-4.28, 0.0, 10.03], [-4.28, 2.73, 10.26], [-2.14, 0.0, 11.76], [-2.14, 2.73, 11.95], [-4.28, 4.08, 12.64], [-4.28, 1.38, 12.64], [-2.14, 4.11, 14.13], [-2.14, 1.35, 14.13], [-4.25, 5.47, 14.78], [-4.23, 2.74, 15.0], [-2.14, 0.05, 16.62], [-2.14, 2.77, 17.01], [-4.25, 4.08, 17.36], [-4.27, 1.5, 17.35], [-2.14, 4.15, 19.25], [-2.14, 1.19, 19.19], [-4.49, 0.1, 19.32], [-4.39, 2.78, 19.85], [-6.42, 0.0, 6.96], [-6.42, 2.73, 7.36], [0.0, 4.07, 7.88], [-8.56, 1.39, 7.88], [-6.42, 4.15, 9.41], [-6.42, 1.31, 9.41], [-0.0, 0.0, 10.03], [-8.56, 2.73, 10.26], [-6.42, 0.0, 11.76], [-6.42, 2.73, 11.95], [0.0, 4.08, 12.64], [0.0, 1.38, 12.64], [-6.42, 4.11, 14.13], [-6.42, 1.35, 14.13], [-0.03, 5.47, 14.78], [-0.05, 2.74, 15.0], [-6.42, 0.05, 16.5], [-6.42, 2.79, 16.58], [-0.02, 4.08, 17.36], [-0.01, 1.5, 17.35], [-6.42, 4.15, 18.77], [-6.42, 1.48, 18.77], [-8.35, 0.1, 19.32], [-8.45, 2.78, 19.86], [-6.42, 3.93, 33.46], [-4.99, 2.84, 32.72], [-4.99, 0.82, 32.26], [-3.56, 4.94, 31.61], [-6.42, 2.87, 31.06], [-4.99, 1.5, 30.26], [-4.99, 4.91, 29.92], [-3.56, 3.58, 29.03], [-6.42, 1.5, 28.62], [-4.99, 0.16, 27.75], [-4.99, 3.55, 27.33], [-3.57, 2.22, 26.5], [-6.42, 0.14, 26.0], [-5.0, 4.25, 25.18], [-5.0, 2.2, 24.77], [-3.58, 0.88, 23.93], [-6.42, 4.25, 23.49], [-4.99, 2.94, 22.61], [-5.02, 0.88, 22.34], [-3.48, 5.0, 21.49], [-0.71, 3.93, 33.46], [-7.85, 2.84, 32.72], [-7.85, 0.82, 32.26], [-6.42, 4.94, 31.61], [-0.71, 2.87, 31.06], [-7.84, 1.5, 30.26], [-7.85, 4.91, 29.92], [-6.42, 3.58, 29.03], [-0.71, 1.5, 28.62], [-7.85, 0.16, 27.75], [-7.85, 3.55, 27.33], [-6.42, 2.21, 26.46], [-0.7, 0.14, 26.01], [-7.84, 4.25, 25.18], [-7.84, 2.2, 24.77], [-6.42, 0.86, 23.9], [-0.7, 4.24, 23.54], [-7.85, 2.94, 22.61], [-7.82, 0.88, 22.34], [-6.42, 5.01, 21.32], [-3.57, 3.93, 33.46], [-2.14, 2.84, 32.72], [-2.14, 0.82, 32.26], [-0.71, 4.94, 31.61], [-3.56, 2.87, 31.06], [-2.14, 1.5, 30.26], [-2.14, 4.91, 29.92], [-0.71, 3.58, 29.03], [-3.57, 1.5, 28.62], [-2.14, 0.16, 27.75], [-2.14, 3.55, 27.33], [-0.7, 2.22, 26.5], [-3.57, 0.14, 26.01], [-2.14, 4.26, 25.19], [-2.14, 2.21, 24.79], [-0.69, 0.88, 23.93], [-3.58, 4.24, 23.54], [-2.14, 2.96, 22.65], [-2.14, 0.93, 22.37], [-0.8, 4.99, 21.49]], "largest_force_eV_per_A": 0.064}, "run_times": ["structure search with the learned potential PET-MAD and D3 (108 atoms): 195 s on 16 vCPUs (AMD EPYC).", "r²SCAN+rVV10 relaxation of a slab in our DFT code, 3 runs (48 to 108 atoms): 56 to 373 s each on 16 vCPUs (AMD EPYC, Intel Xeon).", "r²SCAN+rVV10 single point of a slab in our DFT code, 3 runs (48 to 108 atoms): 32 to 345 s each on 16 vCPUs (AMD EPYC)."]}